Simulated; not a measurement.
{"formula": "Hf2TiPd2Cu2As4", "space_group": "Pm", "property": "orbital make-up of the electronic states", "method": {"name": "r²SCAN, with Löwdin's projections of the states", "program": "our DFT code", "known_error": "In our tests on 61 crystals, our DFT code and VASP agreed within 0.05 eV on a centre and 1 point on a share nine times in ten, but another choice of orbitals often changes a share by 10 to 60% of itself, and typically moves a centre by 0.1 eV, or by 0.3 for an early metal's d and 0.7 for a metal's p."}, "notes": ["Our DFT code projects the states on free atoms' orbitals, made orthogonal by Löwdin's method, and our own script averages over energy, so counts and shares are approximate.", "A shell's centre is the mean energy of the middle 80% of its filled states, over all its element's atoms, and its marks are the means around their 10% and 90% points. Its count includes its share of the bonds, so a formally empty shell has one too.", "Energies are from the Fermi level, and states are counted down to −12 eV, or −17 for Hf 5d, Ti 3d, As 4s and As 4p. A shell may have gaps between its marks, so its centre is a mean and needn't be a level. Weight in a distant band can pull a mark far out, and the centre too.", "Densities of states are of both spins, and are converged to about 5%, except beside narrow peaks and in dips. Those at the Fermi level are averaged over about 0.1 eV, so beside a steep edge they take in its tail.", "The rest of the states lies in shells that aren't named, such as most elements' outer s, or in no orbital, as between the atoms. Most metals' empty p shells aren't projected on, so their neighbours' counts and shares take in part of that weight.", "These states are calculated without spin–orbit coupling, which would split Hf 5d."], "caution": "The crystal's structure or ground state is in some doubt; see the notes after the results.", "values": {"filled_shells": {"Hf 5d": {"electrons_per_atom": 3.1, "centre_eV": -3.36, "lower_mark_eV": null, "upper_mark_eV": -0.6}, "Ti 3d": {"electrons_per_atom": 2.9, "centre_eV": -2.29, "lower_mark_eV": -6.2, "upper_mark_eV": -0.3}, "Pd 4d": {"electrons_per_atom": 9.1, "centre_eV": -3.93, "lower_mark_eV": -5.7, "upper_mark_eV": -1.9}, "Cu 3d": {"electrons_per_atom": 9.6, "centre_eV": -3.96, "lower_mark_eV": -5.3, "upper_mark_eV": -2.7}, "As 4s": {"electrons_per_atom": 1.6, "centre_eV": -12.24, "lower_mark_eV": -13.2, "upper_mark_eV": -7.1}, "As 4p": {"electrons_per_atom": 3.9, "centre_eV": -4.37, "lower_mark_eV": -6.8, "upper_mark_eV": -1.5}}, "states_at_the_fermi_level_per_eV_per_atom": 0.38, "mean_states_per_eV_per_atom_in_ranges_from_the_fermi_level": {"−1.5 to 0 eV": 0.36, "−0.3 to 0 eV": 0.37, "0 to 0.3 eV": 0.41, "0 to 1.5 eV": 0.63}, "shares_at_the_fermi_level_percent": {"Hf 5d": 36, "Ti 3d": 27, "As 4p": 13, "Pd 4d": 10, "Cu 3d": 4, "As 4s": 1, "the rest": 8}, "states_at_the_fermi_level_per_eV_per_atom_of_its_element": {"Hf 5d": 0.74, "Ti 3d": 1.1, "Pd 4d": 0.21, "Cu 3d": 0.09, "As 4s": 0.015, "As 4p": 0.14}}, "structure": {"cell": {"a": 6.418, "b": 3.839, "c": 7.577, "beta": 90.95}, "sites": [["Hf", "1a", 0, 0, 0], ["Hf", "1b", 0.0862, 0.5, 0.3581], ["Ti", "1a", 0.5, 0, 0.8687], ["Pd", "1a", 0.3919, 0, 0.2554], ["Pd", "1b", 0.6951, 0.5, 0.1187], ["Cu", "1a", 0.9066, 0, 0.6199], ["Cu", "1b", 0.1552, 0.5, 0.7301], ["As", "1a", 0.3016, 0, 0.5748], ["As", "1a", 0.7882, 0, 0.3209], ["As", "1b", 0.2978, 0.5, 0.0345], ["As", "1b", 0.7739, 0.5, 0.7881]], "relaxed_in": "r²SCAN", "starting_structure": "a calculated one from the Open Quantum Materials Database"}, "ground_state": {"method": "r²SCAN", "program": "our DFT code", "energy_above_hull_meV_per_atom": 68, "magnetic_order": "antiferromagnetic"}, "notes_on_the_results": {"notes": ["Part of Hf 5d lies far down, among the s bands, which pull its lower mark down to −8.6 eV, so that isn't given as a value.", "Within 1.5 eV of the Fermi level the density of states, per eV and atom and averaged over about 0.1 eV, is highest (0.82) at +1.05 eV. Within 1.5 eV of the Fermi level it is lowest (0.12) at −0.60 eV.", "The remaining notes are on the crystal's structure and ground state.", "DFT often gives a metal weak moments that the real one lacks, so this one's may not be real."]}, "run_times": {"this_property": ["Our DFT code, r²SCAN single point with density of states (22 atoms, 150 k-points, 810-point k-mesh for the density of states, spin-polarised): 16 min on 16 vCPUs (Intel Xeon)."]}}